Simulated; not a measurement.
{"material": "amorphous SiO₂/largely crystalline HfO₂ with an oxide layer of 50% Ce and 50% In", "family": "dipole layers between amorphous silica and largely crystalline hafnia", "design": {"dopant": "Ce", "codopant": "In", "share": 50}, "added_cations_1e14_per_cm2": {"Ce": 3.63, "In": 3.63}, "method": "Learned potentials made this structure. NEP89 quenched the two films, and PET-MAD relaxed them, and then, with every mass set to 25 u, melted the middle of the stack at 5000 K, held it at 3200 K for 4.5 ps, cooled it to 1400 K in 9 ps and then to 100 K, and relaxed it. r²SCAN at 500 eV (PAW, Γ point, dipole correction) then relaxed it for up to 12 steps, towards 0.12 eV/Å. Atoms tagged 0 stayed where the potentials put them, and those tagged 2 moved as one body. The undoped stacks' and crystalline oxides' values were calculated beforehand in the DFT code, with the same PAW files. A threshold shift is the vacuum step of a blank, which is the same stack with a layer of HfO₂, less this stack's.", "check_against_measurements": "This method missed its check: for six elements, differences between mean shifts were 0.32 V off, where 0.25 was allowed and predicting no change gives 0.44. That supports a large change's direction, and not its size. The other quantities are unchecked. No measured shift was compared for Ce. No measured shift was compared for In.", "limits": "There is no silicon channel, gate metal or fixed charge, and the layer was put at the interface by hand. The potentials have no explicit long-range electrostatics. PET-MAD's energies favour large dipoles more than r²SCAN's do, so it probably exaggerates differences between layers. The slab's free faces can set its gap. The melt's height is fixed by an assumed volume for each oxide, which the added thickness mostly repeats.", "note": "This is one small glass. Its step scatters from glass to glass by 0.6 to 1.2 V, depending on the layer, so only the mean of many is a prediction. A state's shares are as the DFT code divides it among the atoms, and another division would give other shares.", "zero_of_the_shifts": "The blank only adds HfO₂ to HfO₂, which should shift nothing, yet its vacuum step lies 0.26 ± 0.05 V from that of the stack with no layer, for an unknown cause. So the zero of these shifts is unsure by about that much, and those from the blank were mostly more negative than the measured ones.", "threshold_shift_of_all_cells_V": {"mean": -0.339, "standard_error": 0.061, "cells": 121, "mean_from_the_stack_with_no_layer": -0.083}, "r2SCAN": {"vacuum_step_hafnia_less_silica_eV": -1.656, "slab_gap_eV": 1.429, "highest_filled_state_shares": {"O": 0.93, "Si": 0.0, "Hf": 0.02, "In": 0.01, "Ce": 0.04}, "lowest_empty_state_shares": {"O": 0.04, "Si": 0.0, "Hf": 0.0, "In": 0.0, "Ce": 0.96}, "threshold_shift_V": 0.03, "largest_force_left_eV_per_angstrom": 0.083, "dopants": {"Ce": {"effective_coordination_number": 4.75, "oxygen_bond_angstrom": 2.232, "share_of_its_oxygens_on_Si": 0.38, "share_of_its_oxygens_on_Hf": 0.56}, "In": {"effective_coordination_number": 4.85, "oxygen_bond_angstrom": 2.125, "share_of_its_oxygens_on_Si": 0.26, "share_of_its_oxygens_on_Hf": 0.74}}, "Si_O_Si_bridges": 42, "oxygens_on_one_Si": 12, "O_O_bonds": 0}, "structure_from_the_learned_potentials": {"cell_angstrom": [10.5, 10.5, 29.0], "elements": "O Si O O O O O O O O O O O Si Si Si O O Si Si O O O O Si Si O Si Si O Si O Si O O O O Si O Si Si O O O Si O O O O O Si O O O O O O O Si O Si O Si O O Si Si Si Si O O O O Hf O O O Hf O O O Hf O O Hf O O Hf Hf O O Hf O O O O Hf O O O O Hf Hf O Hf O Hf Hf O Hf O O O Hf O O Hf O O Hf O O O Hf Hf O Hf O O O O Hf Hf O O Hf O O O O O Hf O O In O O In O O O O Ce In O Ce O Ce Ce O O O O In O O", "tags": "1001100011101111001100100000111001101100011111010110100111100001110011001211212221112211222111111221212222212112122211212211211122122112211122211111111111111111111111", "positions_angstrom": [[6.137, 10.465, 14.638], [8.002, 7.991, 5.949], [7.133, 3.147, 7.32], [7.799, 6.7, 9.477], [0.909, 5.94, 10.164], [8.863, 3.274, 5.412], [6.727, 7.056, 5.562], [1.797, 2.548, 8.399], [10.34, 9.616, 17.077], [3.366, 6.142, 10.888], [2.58, 8.087, 9.405], [3.029, 1.208, 6.485], [0.487, 0.636, 9.608], [5.769, 0.991, 13.42], [8.648, 4.218, 12.833], [2.599, 3.355, 12.734], [7.755, 9.486, 5.287], [6.931, 1.698, 5.063], [4.539, 5.24, 11.528], [4.258, 9.474, 12.232], [6.109, 5.636, 7.695], [7.339, 0.576, 7.423], [0.107, 3.34, 10.192], [2.779, 5.827, 8.3], [5.842, 5.8, 6.108], [6.678, 1.872, 8.19], [9.803, 2.257, 7.868], [6.895, 0.259, 5.865], [4.076, 8.735, 9.282], [1.472, 4.418, 12.226], [0.397, 4.691, 11.069], [10.271, 7.116, 8.08], [10.006, 3.238, 6.549], [3.603, 6.043, 15.622], [3.975, 3.733, 11.858], [5.298, 10.439, 5.867], [4.952, 5.83, 12.979], [7.7, 1.696, 11.121], [10.113, 4.796, 6.995], [2.876, 5.554, 6.701], [8.895, 7.682, 8.738], [6.951, 2.142, 9.753], [8.334, 2.925, 11.934], [4.824, 9.462, 16.76], [10.009, 10.14, 10.491], [9.448, 3.889, 14.22], [8.03, 8.326, 7.533], [5.754, 5.325, 10.403], [1.516, 6.285, 6.116], [6.802, 0.952, 12.21], [9.206, 4.645, 15.666], [4.183, 9.732, 8.032], [8.733, 0.602, 10.652], [0.881, 2.665, 5.9], [4.234, 6.1, 5.977], [9.43, 8.806, 9.756], [0.166, 9.721, 11.862], [4.323, 9.561, 10.633], [2.354, 6.503, 9.695], [3.01, 3.944, 6.507], [10.464, 6.344, 6.656], [6.355, 4.455, 5.293], [4.367, 0.51, 7.07], [9.54, 5.172, 11.841], [0.099, 4.24, 16.514], [6.218, 6.309, 9.176], [2.219, 2.569, 6.819], [7.271, 3.165, 5.707], [0.393, 2.168, 9.094], [5.253, 7.616, 9.156], [9.401, 7.14, 5.65], [5.075, 1.674, 7.973], [5.669, 1.541, 18.217], [9.241, 10.021, 23.509], [4.01, 7.198, 20.239], [7.419, 1.448, 16.42], [5.74, 8.558, 22.116], [9.353, 5.867, 19.826], [2.241, 0.781, 21.929], [2.241, 3.306, 22.117], [7.491, 0.815, 23.885], [5.265, 1.038, 16.188], [2.285, 4.187, 18.084], [9.343, 1.718, 18.211], [7.49, 7.439, 22.406], [3.989, 6.065, 23.877], [7.704, 8.943, 16.761], [5.881, 0.455, 19.898], [2.241, 10.023, 23.51], [3.992, 8.873, 23.937], [9.239, 0.775, 21.926], [1.703, 0.12, 16.434], [3.816, 1.921, 20.216], [6.237, 4.194, 18.86], [0.622, 4.668, 19.976], [7.536, 9.894, 19.667], [7.546, 2.85, 18.009], [3.991, 0.815, 23.881], [2.241, 8.556, 22.118], [4.392, 0.516, 12.741], [5.741, 6.032, 21.924], [2.306, 5.784, 19.772], [3.99, 2.19, 22.41], [9.24, 3.301, 22.121], [5.741, 4.774, 23.506], [7.488, 3.625, 23.936], [3.989, 7.442, 22.407], [0.389, 3.18, 18.603], [7.49, 8.873, 23.932], [7.555, 7.074, 16.919], [1.704, 1.58, 18.038], [0.492, 3.622, 23.936], [4.164, 9.946, 19.82], [5.742, 10.024, 23.509], [9.242, 8.552, 22.118], [0.488, 6.063, 23.886], [9.159, 0.543, 19.849], [7.528, 6.679, 20.294], [9.244, 6.025, 21.925], [2.236, 0.549, 19.752], [2.235, 6.03, 21.927], [3.991, 3.624, 23.935], [3.979, 4.73, 20.016], [0.55, 8.352, 18.488], [0.49, 7.436, 22.411], [3.331, 1.016, 15.75], [5.698, 5.886, 19.801], [6.255, 6.878, 15.272], [0.491, 8.872, 23.937], [7.49, 6.066, 23.877], [5.612, 2.358, 14.267], [2.24, 4.774, 23.509], [7.49, 2.188, 22.411], [0.484, 7.186, 20.271], [8.92, 6.242, 15.527], [0.491, 2.187, 22.41], [5.74, 3.307, 22.115], [0.514, 1.951, 20.289], [4.768, 3.333, 16.54], [0.334, 9.868, 19.864], [5.743, 0.781, 21.928], [9.241, 4.773, 23.509], [0.488, 0.813, 23.881], [7.501, 1.944, 20.228], [2.153, 4.626, 16.033], [5.806, 6.982, 18.099], [2.167, 7.056, 18.215], [1.464, 0.087, 13.129], [2.296, 8.829, 15.655], [5.398, 8.504, 12.873], [2.242, 9.606, 18.239], [0.41, 0.496, 14.895], [5.244, 4.52, 14.806], [4.225, 3.236, 18.59], [8.986, 4.145, 18.849], [8.717, 10.354, 15.641], [8.414, 8.78, 13.978], [4.095, 8.151, 15.036], [7.299, 7.309, 13.353], [9.343, 7.064, 18.185], [2.037, 1.903, 12.476], [2.886, 9.019, 12.978], [2.95, 3.77, 14.287], [4.048, 8.379, 18.407], [7.343, 5.032, 13.294], [7.834, 4.145, 16.418]]}, "structure_after_r2SCAN": {"cell_angstrom": [10.5, 10.5, 29.0], "elements": "O Si O O O O O O O O O O O Si Si Si O O Si Si O O O O Si Si O Si Si O Si O Si O O O O Si O Si Si O O O Si O O O O O Si O O O O O O O Si O Si O Si O O Si Si Si Si O O O O Hf O O O Hf O O O Hf O O Hf O O Hf Hf O O Hf O O O O Hf O O O O Hf Hf O Hf O Hf Hf O Hf O O O Hf O O Hf O O Hf O O O Hf Hf O Hf O O O O Hf Hf O O Hf O O O O O Hf O O In O O In O O O O Ce In O Ce O Ce Ce O O O O In O O", "tags": "1001100011101111001100100000111001101100011111010110100111100001110011001211212221112211222111111221212222212112122211212211211122122112211122211111111111111111111111", "positions_angstrom": [[6.262, 10.365, 14.541], [8.002, 7.991, 5.949], [7.133, 3.147, 7.32], [7.801, 6.697, 9.477], [0.916, 5.874, 10.154], [8.863, 3.274, 5.412], [6.727, 7.056, 5.562], [1.797, 2.548, 8.399], [10.454, 9.412, 16.968], [3.368, 6.144, 10.896], [2.565, 8.073, 9.403], [3.029, 1.208, 6.485], [0.575, 0.558, 9.477], [5.885, 0.88, 13.32], [8.649, 4.153, 12.81], [2.644, 3.33, 12.721], [7.755, 9.486, 5.287], [6.931, 1.698, 5.063], [4.548, 5.251, 11.529], [4.367, 9.398, 12.168], [6.109, 5.636, 7.695], [7.339, 0.576, 7.423], [0.125, 3.249, 10.226], [2.779, 5.827, 8.3], [5.842, 5.8, 6.108], [6.678, 1.872, 8.19], [9.803, 2.257, 7.868], [6.895, 0.259, 5.865], [4.065, 8.71, 9.25], [1.496, 4.38, 12.229], [0.42, 4.621, 11.064], [10.271, 7.116, 8.08], [10.006, 3.238, 6.549], [3.825, 5.877, 15.658], [4.015, 3.733, 11.85], [5.298, 10.439, 5.867], [4.945, 5.836, 12.99], [7.774, 1.622, 11.085], [10.113, 4.796, 6.995], [2.876, 5.554, 6.701], [8.895, 7.682, 8.738], [6.994, 2.078, 9.747], [8.276, 2.861, 11.958], [4.908, 9.231, 16.624], [10.133, 10.108, 10.433], [9.46, 3.788, 14.176], [8.03, 8.326, 7.533], [5.766, 5.341, 10.414], [1.516, 6.285, 6.116], [6.9, 0.752, 12.1], [9.275, 4.585, 15.603], [4.183, 9.732, 8.032], [8.947, 0.674, 10.657], [0.881, 2.665, 5.9], [4.234, 6.1, 5.977], [9.411, 8.808, 9.765], [0.364, 9.657, 11.756], [4.349, 9.542, 10.585], [2.348, 6.485, 9.697], [3.01, 3.944, 6.507], [10.464, 6.344, 6.656], [6.355, 4.455, 5.293], [4.367, 0.51, 7.07], [9.548, 5.098, 11.824], [0.169, 4.188, 16.439], [6.221, 6.308, 9.169], [2.219, 2.569, 6.819], [7.271, 3.165, 5.707], [0.405, 2.12, 9.076], [5.244, 7.6, 9.127], [9.401, 7.14, 5.65], [5.075, 1.674, 7.973], [5.783, 1.284, 18.095], [9.345, 9.754, 23.38], [4.095, 6.952, 20.097], [7.53, 1.39, 16.267], [5.845, 8.29, 21.987], [9.455, 5.632, 19.707], [2.345, 0.513, 21.8], [2.346, 3.039, 21.989], [7.596, 0.547, 23.756], [5.365, 0.922, 16.066], [2.375, 3.936, 17.982], [9.455, 1.485, 18.056], [7.594, 7.172, 22.277], [4.093, 5.798, 23.748], [7.808, 8.839, 16.654], [6.008, 0.192, 19.77], [2.345, 9.756, 23.382], [4.096, 8.606, 23.808], [9.343, 0.508, 21.798], [1.835, -0.12, 16.333], [3.923, 1.664, 20.098], [6.315, 3.957, 18.764], [0.718, 4.417, 19.87], [7.664, 9.646, 19.538], [7.652, 2.675, 17.906], [4.095, 0.548, 23.752], [2.345, 8.288, 21.99], [4.478, 0.435, 12.69], [5.846, 5.764, 21.795], [2.394, 5.527, 19.65], [4.095, 1.923, 22.281], [9.345, 3.034, 21.992], [5.845, 4.507, 23.377], [7.592, 3.358, 23.807], [4.093, 7.174, 22.279], [0.498, 2.935, 18.501], [7.594, 8.606, 23.804], [7.658, 6.97, 16.832], [1.842, 1.324, 17.929], [0.596, 3.355, 23.807], [4.291, 9.69, 19.684], [5.846, 9.757, 23.38], [9.347, 8.285, 21.989], [0.592, 5.796, 23.757], [9.276, 0.31, 19.712], [7.629, 6.428, 20.17], [9.348, 5.757, 21.796], [2.355, 0.282, 19.642], [2.339, 5.762, 21.798], [4.096, 3.357, 23.807], [4.072, 4.487, 19.897], [0.637, 8.106, 18.355], [0.594, 7.168, 22.282], [3.448, 0.724, 15.548], [5.792, 5.656, 19.683], [6.374, 6.816, 15.165], [0.596, 8.605, 23.808], [7.594, 5.799, 23.748], [5.738, 2.275, 14.118], [2.345, 4.506, 23.38], [7.594, 1.92, 22.282], [0.591, 6.937, 20.136], [9.014, 6.179, 15.387], [0.595, 1.92, 22.281], [5.845, 3.04, 21.986], [0.611, 1.7, 20.158], [4.895, 3.062, 16.437], [0.437, 9.62, 19.733], [5.848, 0.514, 21.8], [9.345, 4.505, 23.381], [0.593, 0.545, 23.752], [7.612, 1.691, 20.091], [2.21, 4.642, 16.012], [5.931, 6.777, 17.987], [2.218, 6.763, 18.043], [1.628, 0.031, 13.057], [2.369, 8.562, 15.581], [5.547, 8.443, 12.743], [2.358, 9.333, 18.14], [0.542, 0.352, 14.828], [5.341, 4.417, 14.73], [4.314, 2.985, 18.483], [9.099, 3.896, 18.765], [8.87, 10.261, 15.56], [8.583, 8.745, 13.89], [4.198, 8.014, 14.917], [7.425, 7.265, 13.303], [9.419, 6.849, 18.072], [2.117, 1.872, 12.434], [3.016, 8.921, 12.936], [2.991, 3.718, 14.28], [4.144, 8.12, 18.264], [7.344, 4.968, 13.273], [7.911, 4.129, 16.395]]}, "run_times": ["melt and quench of 2 cells with the learned potential PET-MAD, 64 runs (166 atoms): 2,064 to 6,425 s each on 4 vCPUs (AMD EPYC, Intel Xeon).", "r²SCAN relaxation, 127 runs (166 atoms): 439 to 4,465 s each on 16 vCPUs (AMD EPYC, Intel Xeon).", "HSE06 single point, 4 runs (166 atoms): 802 to 1,595 s each on 16 vCPUs (AMD EPYC, Intel Xeon).", "r²SCAN relaxation, with no result as it passed its time limit: 21,604 s on 16 vCPUs (AMD EPYC)."]}